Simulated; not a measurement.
{"formula": "Zn4CoO5", "space_group": "P3m1", "property": "relaxed structure and formation energy", "method": {"name": "r²SCAN+U (U = 2.3 eV on Co)", "program": "dft", "known_error": "On oxides and halides with a U in our tests, it missed measured formation enthalpies by 0.03 eV per atom and volumes by 1% on average. Its competing phases and elements may have used any of our builds. Put on one zero, their energies agreed within 0.13 meV per atom in nine of ten, but about one magnetic run in fifty ended in another state."}, "notes": ["A learned potential took the relaxation's first steps, and DFT finished it. No distortion of lower symmetry was looked for, except any that an order of spins or orbitals brings, so the crystal may be unstable against one.", "The hull is built from a list of measured and predicted phases of these elements, in the same method. Most of those were relaxed by a learned potential and then loosely by DFT, which in a few left the potential's cell as it was.", "The energies of the metals with a U, and of O₂, F₂ and Cl₂, each have a shift that is fitted to measured formation enthalpies.", "A label such as Zn1 counts that element's sites, in the structure's order.", "The formation energy is relative to hcp Zn, Co's fitted energy and O₂'s fitted energy.", "The relaxed crystal is itself among the listed phases, one from the Materials Project.", "A non-collinear magnetic order, of which none was calculated, may be lower.", "Its gap is called direct or indirect in the zone of the magnetic cell, which is 4 times as large as the crystal's primitive cell and folds its bands.", "In our tests on oxides, the gap in r²SCAN with a U missed measured ones by 0.5 eV on average, and was about as often too wide as too narrow.", "r²SCAN+U can choose the wrong magnetic order, or give one to a crystal that really has none."], "caution": "Some of these results are doubtful; see the notes after them.", "structure": {"cell": {"a": 3.238, "c": 26.08}, "sites": [["Zn", "1a", 0, 0, 0], ["Zn", "1a", 0, 0, 0.2006], ["Zn", "1a", 0, 0, 0.4012], ["Zn", "1a", 0, 0, 0.6008], ["Zn", "1a", 0, 0, 0.8004], ["Zn", "1b", "1/3", "2/3", 0.501], ["Zn", "1b", "1/3", "2/3", 0.7006], ["Zn", "1b", "1/3", "2/3", 0.9002], ["Co", "1b", "1/3", "2/3", 0.1001], ["Co", "1b", "1/3", "2/3", 0.3008], ["O", "1a", 0, 0, 0.0757], ["O", "1a", 0, 0, 0.2764], ["O", "1a", 0, 0, 0.4772], ["O", "1a", 0, 0, 0.6767], ["O", "1a", 0, 0, 0.8763], ["O", "1b", "1/3", "2/3", 0.1767], ["O", "1b", "1/3", "2/3", 0.3774], ["O", "1b", "1/3", "2/3", 0.577], ["O", "1b", "1/3", "2/3", 0.7765], ["O", "1b", "1/3", "2/3", 0.9761]], "relaxed_in": "r²SCAN+U (U = 2.3 eV on Co)", "before_relaxation": {"source": "a calculated one from the Materials Project", "space_group": "P3m1", "cell": {"a": 3.239, "c": 26.109}, "sites": [["Zn", "1a", 0, 0, 0], ["Zn", "1a", 0, 0, 0.1992], ["Zn", "1a", 0, 0, 0.3986], ["Zn", "1a", 0, 0, 0.599], ["Zn", "1a", 0, 0, 0.7995], ["Zn", "1b", "1/3", "2/3", 0.4988], ["Zn", "1b", "1/3", "2/3", 0.6993], ["Zn", "1b", "1/3", "2/3", 0.8998], ["Co", "1b", "1/3", "2/3", 0.0997], ["Co", "1b", "1/3", "2/3", 0.299], ["O", "1a", 0, 0, 0.0757], ["O", "1a", 0, 0, 0.2748], ["O", "1a", 0, 0, 0.4745], ["O", "1a", 0, 0, 0.6749], ["O", "1a", 0, 0, 0.8755], ["O", "1b", "1/3", "2/3", 0.1753], ["O", "1b", "1/3", "2/3", 0.3745], ["O", "1b", "1/3", "2/3", 0.5746], ["O", "1b", "1/3", "2/3", 0.7752], ["O", "1b", "1/3", "2/3", 0.9757]]}}, "values": {"formation_energy_eV_per_atom": -1.613, "energy_above_hull_meV_per_atom": 2, "band_gap_eV": 0.97, "gap_is_direct": false, "least_direct_gap_eV": 1.07, "density_g_per_cm3": 5.61, "volume_Å3_per_atom": 11.84, "magnetic_order": "antiferromagnetic", "kind_of_order_is_decided_in_this_method": true, "net_moment_μB_per_formula_unit": 0.0, "dimensions_of_bonding": 3, "is_polar": true, "nearest_neighbours_Å": {"Co–O": 1.97, "Zn–O": 1.97}, "neighbours": {"Zn1, Zn2, Zn3, Zn4, Zn5, Zn6, Zn7 and Zn8": "4 O at 1.97 to 1.98 Å [ZnO₄ tetrahedron]", "Co1 and Co2": "4 O at 1.97 to 2.00 Å [CoO₄ tetrahedron]", "O1 and O2": "1 Zn at 1.97 to 1.98 Å and 3 Co at 1.97 to 1.98 Å", "O3, O4, O5, O8, O9 and O10": "4 Zn at 1.97 to 1.98 Å", "O6 and O7": "3 Zn at 1.97 Å and 1 Co at 2.00 Å"}, "shortest_distances_of_other_pairs_Å": {"Zn–Zn": 3.2, "Zn–Co": 3.21, "Co–Co": 3.24}, "lowest_mixture_of_other_formulas": [{"formula": "ZnO", "space_group": "P6_3mc", "share_of_atoms": 0.8, "formation_energy_eV_per_atom": -1.71, "structure_is_from": "the Materials Project"}, {"formula": "CoO", "space_group": "P6_3mc", "share_of_atoms": 0.2, "formation_energy_eV_per_atom": -1.233, "structure_is_from": "the Materials Project"}], "energy_above_that_mixture_meV_per_atom": 2}, "measured": ["Measured on Zn0.8Co0.2O (alloy, wurtzite, P63mc): band gap 3.17 eV (nanostructure, UV-Vis absorption)."], "notes_on_the_results": {"notes": ["Through its 4 O, each Zn shares corners with 6 to 12 Zn (Zn–O–Zn 108 to 111°) and 0 to 6 Co. Through its 4 O, each Co shares corners with 6 Zn and 6 Co (Co–O–Co 110°).", "The CoO in the mixture lies 4 meV per atom below its usual form, which is in space group Fm-3m (COD 1533087).", "Another structure of this formula, one built by analogy with a form of Zn₄MnO₅, in space group Cm, lies 1 meV per atom above the crystal, which counts as a tie, and has nearly the same volume.", "In its magnetic order, a distortion shifts atoms by up to 0.01 Å, which is averaged out in the structure that is given.", "Occupations of the d shells' natural orbitals, out of 1 for each spin, with U = 2.3 eV on Co: Co1, majority 1.00 × 2, 0.99 × 3 and minority 1.00, 0.99, 0.11 × 2, 0.10; Co2, majority 1.00 × 2, 0.99 × 3 and minority 1.00, 0.99, 0.11 × 2, 0.10.", "The electrons with a U may settle in several states, and this is the lowest that a search found in this cell."]}, "run_times": {"relaxation_and_ground_state": ["r²SCAN+U single point, 7 runs (20 atoms): from 13 s (64 k-points, light settings) to 38 s (128 k-points, spin-polarised, light settings) on 4 vCPUs (AMD EPYC), summing to 3.0 min.", "r²SCAN+U single point, 16 runs (spin-polarised): from 17 s (40 atoms, 64 k-points, light settings) to 3.4 min (80 atoms, 72 k-points) on 16 vCPUs (AMD EPYC), summing to 15 min.", "r²SCAN+U search for the lowest filling of the orbitals (20 atoms, 25 k-points, spin-polarised, light settings): 67 s on 4 vCPUs (AMD EPYC).", "r²SCAN+U search for the lowest filling of the orbitals (80 atoms, 9 k-points, spin-polarised, light settings): 99 s on 16 vCPUs (AMD EPYC).", "r²SCAN+U relaxation, 4 runs (spin-polarised, 5 steps): from 31 s (20 atoms, 144 k-points) to 3.7 min (80 atoms, 24 k-points) on 16 vCPUs (AMD EPYC), summing to 6.6 min.", "r²SCAN+U single point with band energies, 2 runs (80 atoms, 72 k-points, spin-polarised): 4.1 min (bands at 15 k-points) and 8.5 min (bands at 63 k-points) on 16 vCPUs (AMD EPYC).", "Together these used 9.8 vCPU-hours."]}}